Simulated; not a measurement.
{"formula": "WMo2", "space_group": "Cmmm", "property": "relaxed structure and formation energy", "method": {"name": "r²SCAN", "program": "dft", "known_error": "On alloys and other crystals with few anions or none in our tests, it missed measured formation enthalpies by 0.05 eV per atom and volumes by 1.5% on average. Its competing phases and elements may have used any of our builds. Put on one zero, their energies agreed within 0.13 meV per atom in nine of ten, but about one magnetic run in fifty ended in another state."}, "notes": ["A learned potential took the relaxation's first steps, and DFT finished it. No distortion of lower symmetry was looked for, except any that an order of spins or orbitals brings, so the crystal may be unstable against one.", "The values with spin–orbit coupling rest on a further run, with no atom moved. All the others leave it out.", "The hull is built from a list of measured and predicted phases of these elements, in the same method. Most of those were relaxed by a learned potential and then loosely by DFT, which in a few left the potential's cell as it was.", "In our tests the cohesive energies of 22 transition metals missed by 0.4 eV per atom on average, and a compound carries its elements' errors in proportion.", "The states at the Fermi level are averaged over about 0.1 eV.", "A label such as Mo1 counts that element's sites, in the structure's order.", "The formation energy is relative to bcc W and bcc Mo."], "structure": {"cell": {"a": 4.465, "b": 13.39, "c": 3.156}, "sites": [["W", "4i", 0, 0.3333, 0], ["Mo", "2a", 0, 0, 0], ["Mo", "2c", 0.5, 0, 0.5], ["Mo", "4j", 0, 0.1665, 0.5]], "relaxed_in": "r²SCAN", "before_relaxation": {"source": "a calculated one from the Alexandria database", "space_group": "Cmmm", "cell": {"a": 4.479, "b": 13.435, "c": 3.179}, "sites": [["W", "4i", 0, 0.3333, 0], ["Mo", "2a", 0, 0, 0], ["Mo", "2c", 0.5, 0, 0.5], ["Mo", "4j", 0, 0.1666, 0.5]]}}, "values": {"formation_energy_eV_per_atom": -0.003, "energy_above_hull_meV_per_atom": 2, "cohesive_energy_eV_per_atom": 6.41, "band_gap_eV": 0.0, "states_at_fermi_level_per_eV_per_atom": 0.49, "unenhanced_sommerfeld_coefficient_mJ_per_K2_per_mol_of_atoms": 1.16, "density_g_per_cm3": 13.23, "volume_Å3_per_atom": 15.72, "magnetic_order": "none", "formation_energy_with_spin_orbit_eV_per_atom": 0.002, "band_gap_with_spin_orbit_eV": 0.0, "states_at_fermi_level_with_spin_orbit_per_eV_per_atom": 0.48, "dimensions_of_bonding": 3, "is_polar": false, "nearest_neighbours_Å": {"Mo–Mo": 2.73, "W–Mo": 2.73}, "neighbours": {"W": "10 Mo (8 at 2.73 and 2 at 3.16 Å) and 4 W at 3.16 Å", "Mo1": "10 Mo (8 at 2.73 and 2 at 3.16 Å) and 4 W at 3.16 Å", "Mo2": "10 Mo (4 at 2.73 and 6 at 3.16 Å) and 4 W at 2.73 Å", "Mo3": "8 Mo (2 at 2.73 and 6 at 3.16 Å) and 6 W at 2.73 Å"}, "lowest_mixture_of_other_formulas": [{"formula": "WMo", "space_group": "Pm-3m", "share_of_atoms": 0.667, "formation_energy_eV_per_atom": -0.008, "structure_is_from": "OQMD"}, {"formula": "Mo", "share_of_atoms": 0.333}], "energy_above_that_mixture_meV_per_atom": 2}, "notes_on_the_results": {"notes": ["Another structure of this formula, one from Alexandria in space group Cmcm, lies 5 meV per atom above the crystal, which counts as a tie, and has nearly the same volume.", "No lower state came from starting with parallel spins."]}, "run_times": {"relaxation_and_ground_state": ["The learned potential PET-MAD, first guess at the structure, which DFT may not use (6 atoms): 11 s on 4 vCPUs (AMD EPYC).", "r²SCAN single point, 5 runs (6 atoms): from 8 s (336 k-points, light settings) to 14 s (936 k-points) on 4 vCPUs (Intel Xeon), summing to 55 s.", "r²SCAN relaxation (6 atoms, 384 k-points, 6 steps): 18 s on 4 vCPUs (Intel Xeon).", "r²SCAN relaxation (6 atoms, 936 k-points, 5 steps): 11 s on 16 vCPUs (Intel Xeon).", "r²SCAN single point with band energies (6 atoms, 432 k-points, bands at 367 k-points): 6 s on 16 vCPUs (AMD EPYC).", "r²SCAN single point with density of states (6 atoms, 243 k-points, 1,944-point k-mesh for the density of states): 14 s on 4 vCPUs (Intel Xeon).", "r²SCAN+SOC single point with density of states (6 atoms, 243 k-points, 1,944-point k-mesh for the density of states): 24 s on 16 vCPUs (Intel Xeon).", "Together these used 17 vCPU-minutes."]}}